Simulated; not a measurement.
{"formula": "Na5NpTe4", "space_group": "Immm", "property": "band gap", "method": {"name": "HSE06, without phonons or spin–orbit coupling", "program": "dft", "known_error": "We have no test on such magnets, and in our tests on four magnetic dioxides of actinides HSE06 missed the measured gap by 0.3 eV on average."}, "notes": ["Whether the gap is direct is judged in the zone of the magnetic cell, which is twice as large as the crystal's primitive cell and folds its bands.", "Spin–orbit coupling, which is left out, splits a partly filled f shell, and may change this gap markedly.", "The remaining notes are on the crystal's structure and ground state.", "A partly filled 5f shell has several states in r²SCAN, and a calculation can end in one that is up to 0.1 eV per atom above the lowest, with another gap and another ranking of the magnetic orders.", "The ground state's moments on neptunium are the spins alone, without the orbital moments that spin–orbit coupling brings. The real moments on neptunium, and their order, may be quite different, or they may vanish.", "r²SCAN+rVV10 can choose the wrong magnetic order, or give one to a crystal that really has none."], "caution": "The crystal's structure or ground state is in some doubt; see the notes after the results.", "values": {"band_gap_eV": 2.51, "gap_type": "indirect, but nearly direct", "least_direct_gap_eV": 2.54, "band_gap_with_spin_orbit_eV": null}, "structure": {"cell": {"a": 4.74, "b": 8.482, "c": 16.863}, "sites": [["Na", "2a", 0, 0, 0], ["Na", "8l", 0, 0.2285, 0.3225], ["Np", "2d", 0.5, 0, 0.5], ["Te", "4h", 0, 0.2527, 0.5], ["Te", "4j", 0.5, 0, 0.305]], "relaxed_in": "r²SCAN+rVV10", "starting_structure": "a calculated one from the Alexandria database"}, "ground_state": {"method": "r²SCAN+rVV10", "program": "dft", "energy_above_hull_meV_per_atom": 67, "band_gap_eV": 1.77, "band_gap_with_spin_orbit_eV": 1.54, "magnetic_order": "antiferromagnetic", "kind_of_order_is_decided_in_this_method": false}, "notes_on_the_results": {"notes": ["HSE06 with spin–orbit coupling isn't set up here for magnets. The change that the coupling makes in r²SCAN+rVV10 would leave a gap of 2.28 eV, but what it does to this partly filled shell there needn't hold in HSE06.", "The remaining notes are on the crystal's structure and ground state.", "Its orders lie further apart than couplings of spins could put them, mostly by their fillings of the 5f orbitals, so the order is in doubt."]}, "run_times": {"this_property": ["HSE06 single point with band energies, 2 runs (20 atoms, 15 k-points, bands at 10 k-points, spin-polarised): 12 to 59 min each on 32 vCPUs (Intel Xeon).", "PBEsol+U single point, 2 runs (20 atoms, 6 k-points, spin-polarised): 19 to 46 s each on 4 vCPUs (Intel Xeon).", "PBEsol+U search for the lowest filling of the orbitals (20 atoms, 6 k-points, spin-polarised, light settings): 26 s on 4 vCPUs (Intel Xeon).", "Together these used 38 vCPU-hours."]}}